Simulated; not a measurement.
{"formula": "Mg8IrBi2", "space_group": "C2/m", "property": "electric field gradients and quadrupole couplings", "method": {"name": "r²SCAN", "program": "dft", "known_error": "In our tests on 74 crystals, 83 quadrupole couplings of various elements lay typically 10% from the measured ones, and within 25% four times in five, though small ones can be far off."}, "notes": ["The gradients are for atoms at rest. Vzz is the tensor's principal value of largest size. A coupling is the size of eQVzz/h, for the isotope's tabulated quadrupole moment Q (Stone, IAEA, INDC(NDS)-0833, 2021, and for Bi arXiv:2503.19488). A site's number counts its element's sites in the structure's order. The gradients are calculated with harder PAW data than usual, which can change the gradients at elements other than Bi by about a tenth.", "Spin–orbit coupling is left out, which can move the gradients at and beside Ir and Bi. In our tests it moved some heavy elements' by next to nothing, and Bi's in Bi₂Se₃ by over half."], "caution": "Some of these results are doubtful; see the notes after them.", "structure": {"cell": {"a": 23.973, "b": 4.549, "c": 4.627, "beta": 95.58}, "sites": [["Mg", "4i", 0.0573, 0, 0.535], ["Mg", "4i", 0.144, 0, 0.0952], ["Mg", "4i", 0.2509, 0, 0.7793], ["Mg", "4i", 0.4428, 0, 0.9509], ["Ir", "2a", 0, 0, 0], ["Bi", "4i", 0.3456, 0, 0.4112]], "relaxed_in": "r²SCAN", "starting_structure": "a calculated one from the Alexandria database"}, "values": {"sites": {"Mg1": {"Vzz_1e21_V_per_m2": -2.6, "asymmetry": 0.61, "isotope": "25Mg", "quadrupole_coupling_size_MHz": 12.5, "highest_NQR_line_MHz": 3.53}, "Mg2": {"Vzz_1e21_V_per_m2": -1.44, "asymmetry": 0.12, "isotope": "25Mg", "quadrupole_coupling_size_MHz": 6.91, "highest_NQR_line_MHz": 2.07}, "Mg3": {"Vzz_1e21_V_per_m2": 1.33, "asymmetry": 0.92, "isotope": "25Mg", "quadrupole_coupling_size_MHz": 6.38, "highest_NQR_line_MHz": 1.71}, "Mg4": {"Vzz_1e21_V_per_m2": -2.6, "asymmetry": 0.73, "isotope": "25Mg", "quadrupole_coupling_size_MHz": 12.5, "highest_NQR_line_MHz": 3.46}, "Ir": {"Vzz_1e21_V_per_m2": null}, "Bi": {"Vzz_1e21_V_per_m2": -6.16, "asymmetry": 0.99, "isotope": "209Bi", "quadrupole_coupling_size_MHz": 62.8, "highest_NQR_line_MHz": 9.59}}}, "ground_state": {"method": "r²SCAN", "program": "dft", "energy_above_hull_meV_per_atom": 89, "magnetic_order": "none"}, "notes_on_the_results": {"notes": ["In 10²¹ V/m², Vzz comes out as −0.29 (asymmetry 0.91) at Ir. That isn't given as a value, since it changes much with the k-points.", "At Bi, a coarser mesh of k-points changes the gradient by 10%.", "By Löwdin's projections, Bi's p orbital along the axis of Vzz holds 1.56 electrons, and the two across it 1.57 each on average. These counts move charge from anions to cations, so they compare only between sites with like neighbours, and to about 0.03 electron. In our tests an imbalance of under 0.2 electron followed the gradient poorly.", "At Mg1, Mg2, Mg3 and Mg4, a coarser mesh of k-points may change the gradient by up to a quarter, or by 0.04 × 10²¹ V/m² where it is small.", "Where the asymmetry is near 1, Vzz's sign and axis say little."]}, "run_times": {"this_property": ["r²SCAN single point with electric field gradients, 2 runs (11 atoms, 800 eV cutoff): 36 s (432 k-points) and 65 s (800 k-points) on 16 vCPUs (AMD EPYC).", "r²SCAN single point (11 atoms, 432 k-points): 16 s on 16 vCPUs (AMD EPYC).", "Together these used 31 vCPU-minutes."]}}